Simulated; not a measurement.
{"formula": "AlN", "space_group": "P6_3mc", "property": "surface energy and band edges", "of": {"face": "(1 0 -1 1)", "terminations": ["Al, with N at 0.51 Å beneath it as cut", "Al, with N at 1.07 Å beneath it as cut"]}, "method": {"name": "r²SCAN on a slab, with HSE06 for the band edges that are marked so", "program": "dft", "known_error": "We haven't tested such a face's values against measurement."}, "notes": ["The surface stress is rough: in our test on one face of a metal, it went from 0.8 to 1.9 N/m with the mesh and the thickness.", "The cut breaks 17.1 Al–N (1.89 to 1.90 Å) bonds per nm², for the two new faces together.", "The slab's two sides differ, so its energy and stress are their means, and any pair of numbers is in the order of the terminations.", "The slab is bare and stoichiometric. A learned potential (PET-OMat) chose its cut and starting positions, from which r²SCAN relaxed it, with its middle held. A reconstruction may have been missed.", "The remaining notes are on the crystal's structure and ground state.", "The gap in r²SCAN is typically 20 to 30% too narrow, by our tests."], "caution": "Some of these results are doubtful; see the notes after them.", "structure": {"cell": {"a": 3.107, "c": 4.978}, "sites": [["Al", "2b", "1/3", "2/3", 0], ["N", "2b", "1/3", "2/3", 0.3816]], "relaxed_in": "r²SCAN", "starting_structure": "a measured one from the Crystallography Open Database", "slab": {"atoms": 40, "thickness_A": 23.7, "surface_cell": {"a": 3.11, "b": 5.87, "gamma": 74.7}}}, "values": {"mean_surface_energy_J_per_m2": 3.54, "ionisation_energy_eV": null, "electron_affinity_eV": null, "mean_tensile_surface_stress_averaged_over_directions_N_per_m": -0.3, "outer_atoms_move_out_from_slab_middle_A": [{"Al": -0.28}, {"Al": -0.33}]}, "ground_state": {"method": "r²SCAN", "program": "dft", "energy_above_hull_meV_per_atom": 0, "magnetic_order": "none"}, "notes_on_the_results": {"notes": ["Once relaxed, the slab seems to have an electric field inside, which tilts its levels from one face to the other. So its levels are unreliable, and aren't given as values.", "Relaxing forms new Al–N bonds of 1.97 Å in place of severed ones.", "It moves Al atoms by up to 1.1 Å, so the values are of a face that has rearranged, and may no longer end as it was cut.", "The slab has no gap, because its faces have states of their own or charge passes between them. Moments or a larger reconstruction could open a gap and lower the energy.", "The remaining notes are on the crystal's structure and ground state.", "Only estimates put some other structures of this formula higher, so one may still be lower. They rest partly on a stored DFT result in the DFT code's r²SCAN, and partly on structures that a learned potential relaxed, and DFT didn't."]}, "run_times": {"this_property": ["The learned potential PET-OMat, screening and relaxations of candidate slabs, 4 runs (at most 128 atoms): from 22 s (1 face) to 3.0 min (12 faces) on 16 vCPUs (AMD EPYC), summing to 4.4 min.", "r²SCAN relaxation in a fixed cell, 7 runs (cell with vacuum): from 20 s (24 atoms, 24 k-points, 4 steps) to 4.1 min (40 atoms, 84 k-points, 4 steps) on 16 vCPUs (Intel Xeon), summing to 8.8 min.", "r²SCAN single point, 13 runs: from 1 s (4 atoms, 245 k-points) to 58 s (44 atoms, 20 k-points, cell with vacuum) on 4 vCPUs, summing to 3.9 min.", "r²SCAN single point, 6 runs (cell with vacuum): from 11 s (20 atoms, 324 k-points) to 2.4 min (40 atoms, 180 k-points) on 16 vCPUs, summing to 6.1 min.", "r²SCAN single point with band energies, 2 runs (cell with vacuum): 34 s (32 atoms, 35 k-points, bands at 37 k-points) and 51 s (44 atoms, 20 k-points, bands at 28 k-points) on 16 vCPUs (Intel Xeon).", "r²SCAN single point with band energies, 2 runs (4 atoms, bands at 1 k-point): 2 s (144 k-points) and 2 s (245 k-points) on 4 vCPUs (Intel Xeon).", "HSE06 single point, 4 runs: from 6 s (4 atoms, 144 k-points) to 7.7 min (28 atoms, 28 k-points, cell with vacuum) on 16 vCPUs (Intel Xeon), summing to 10 min.", "Together these used 8.5 vCPU-hours.", "These runs were for 4 cuts of its faces together."]}}